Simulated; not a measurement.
{"formula": "C15H13BrO5S", "space_group": "P-1", "property": "Bader charges", "method": {"name": "r²SCAN+rVV10, with Bader's analysis of the density", "program": "our DFT code", "known_error": "In our tests on over 100 crystals, our DFT code's and VASP's mean charges of an element differed by 0.01 e in the median, and by about 0.3 e at most, in perchlorates, where our DFT code's match a calculation with all the electrons."}, "notes": ["Sites are numbered by element in the order of the structure's list, and are given only where an element's atoms differ by 0.05 e or more.", "A Bader charge is not an oxidation state: in a salt it's usually smaller, and in an alloy it also counts how the atoms share the space.", "Our own script averages the atoms' charges, and gives any maximum of the density on a bond between two like atoms of a non-metal or metalloid to those atoms.", "The remaining notes are on the crystal's structure and ground state.", "In a crystal of molecules, the gap in r²SCAN+rVV10 was typically 35 to 45% narrower than by G₀W₀ in our tests."], "structure": {"cell": {"a": 7.539, "b": 8.887, "c": 11.283, "alpha": 72.82, "beta": 89.54, "gamma": 79.66}, "sites": [["C", "2i", 0.0063, 0.3324, 0.1086], ["C", "2i", 0.1025, 0.8348, 0.7127], ["C", "2i", 0.138, 0.7119, 0.6578], ["C", "2i", 0.1446, 0.9848, 0.6498], ["C", "2i", 0.2142, 0.7414, 0.5423], ["C", "2i", 0.2209, 0.0117, 0.5342], ["C", "2i", 0.2332, 0.9603, 0.0118], ["C", "2i", 0.2477, 0.1736, 0.4625], ["C", "2i", 0.2578, 0.8875, 0.4799], ["C", "2i", 0.2802, 0.8178, 0.1063], ["C", "2i", 0.3231, 0.9809, 0.9013], ["C", "2i", 0.4168, 0.6956, 0.0922], ["C", "2i", 0.4598, 0.8623, 0.8842], ["C", "2i", 0.4703, 0.5433, 0.1954], ["C", "2i", 0.5051, 0.7208, 0.9807], ["H", "2i", 0.0571, 0.3195, 0.0209], ["H", "2i", 0.1058, 0.3709, 0.1577], ["H", "2i", 0.1199, 0.58, 0.9081], ["H", "2i", 0.1055, 0.5952, 0.7027], ["H", "2i", 0.1284, 0.0545, 0.0236], ["H", "2i", 0.2112, 0.8011, 0.1927], ["H", "2i", 0.1885, 0.2705, 0.5012], ["H", "2i", 0.3158, 0.9098, 0.3897], ["H", "2i", 0.3555, 0.4845, 0.2264], ["H", "2i", 0.3878, 0.3725, 0.0304], ["H", "2i", 0.4273, 0.5412, 0.8323], ["H", "2i", 0.471, 0.1202, 0.2021], ["H", "2i", 0.4761, 0.4325, 0.7238], ["O", "2i", 0.0246, 0.8223, 0.822], ["O", "2i", 0.0968, 0.1071, 0.7033], ["O", "2i", 0.1574, 0.2818, 0.8181], ["O", "2i", 0.3238, 0.202, 0.3651], ["O", "2i", 0.4004, 0.1787, 0.6953], ["S", "2i", 0.2552, 0.1539, 0.7774], ["Br", "2i", 0.2486, 0.5753, 0.4668]], "relaxed_in": "r²SCAN+rVV10", "starting_structure": "a measured one from the Crystallography Open Database"}, "values": {"mean_charges_e": {"C": 0.15, "H": 0.07, "O": -1.26, "S": 3.16, "Br": -0.06}, "charges_of_unlike_sites_e": {"C1": 0.44, "C2": 0.6, "C3": 0.02, "C4": 0.49, "C5": -0.09, "C6": 0.01, "C7": -0.01, "C8": 1.04, "C9": 0.04, "C10": -0.01, "C11": -0.21, "C12": -0.01, "C13": -0.02, "C14": -0.02, "C15": -0.03, "H1": 0.08, "H2": 0.05, "H3": 0.04, "H4": 0.11, "H5": 0.09, "H6": 0.08, "H7": 0.07, "H8": 0.13, "H9": 0.04, "H10": 0.04, "H11": 0.01, "H12": 0.13, "H13": 0.07, "O1": -1.15, "O2": -1.21, "O3": -1.37, "O4": -1.18, "O5": -1.36}, "mean_basin_volumes_Å3": {"C": 9.7, "H": 6.3, "O": 16.5, "S": 5.7, "Br": 35.4}}, "ground_state": {"method": "r²SCAN+rVV10", "program": "our DFT code", "energy_above_hull_meV_per_atom": 276, "magnetic_order": "none"}, "notes_on_the_results": {"notes": ["The remaining notes are on the crystal's structure and ground state.", "Its volume ends 6% smaller than in the measured structure from which it began. The calculation leaves out thermal and zero-point expansion."]}, "run_times": {"this_property": ["Our DFT code, r²SCAN+rVV10 single point with Bader charges (70 atoms, 60 k-points): 28 s on 16 vCPUs (AMD EPYC)."]}}